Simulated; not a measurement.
{"formula": "MnCrSbF6", "space_group": "C2/c", "property": "electronic permittivity and Born charges", "method": {"name": "HSE06 perturbation theory, with the ions held, on the structure from r²SCAN+U (U = 1.7 eV on Mn and 1 eV on Cr), in its magnetic order and averaged over that order's domains", "program": "dft", "known_error": "In our tests of HSE06 on 15 magnetic insulators, beside four in which it gave no value or didn't finish, the electronic permittivity was typically 6% from the measured one, and no crystal's mean error was much over 10%, except in two compounds of Eu, whose values were 20 and 51% too high."}, "notes": ["The indices and the reflectance, at normal incidence, hold well below the gap and above the vibrations, and the polarisability is by Clausius and Mossotti's relation. A single permittivity is a mean over directions, and the single index and the reflectance follow from the mean electronic permittivity. The principal indices are listed lowest first, and the birefringence is their spread.", "Tensors have x along a and y in the plane of a and b, and a Born tensor is that of the atom at its site's listed position, with a row for each direction of the field. An element's sites are numbered in the structure's order.", "The structure's stability wasn't tested in HSE06.", "The values leave out spin–orbit coupling.", "The remaining notes are on the crystal's structure and ground state.", "In our tests on five chlorides and bromides, the gap in r²SCAN with a U was up to 1.5 eV too narrow. We have tested no fluoride, whose gap may be several eV too narrow.", "r²SCAN+U can choose the wrong magnetic order, or give one to a crystal that really has none.", "With a U, an order of the d orbitals can distort a crystal far more than it really does."], "caution": "Some of these results are doubtful; see the notes after them.", "values": {"electronic_permittivity": 2.61, "refractive_index": 1.62, "principal_refractive_indices": [1.558, 1.644, 1.646], "birefringence": 0.087, "reflectance_below_the_gap": 0.055, "electronic_polarisability_Å3_per_formula_unit": 12.2, "electronic_permittivity_tensor": [[2.46, 0, 0.09], [0, 2.7, 0], [0.09, 0, 2.67]], "born_charges_e": [{"site": "Mn", "mean": 2.48, "tensor": [[2.4, 0, 0.05], [0, 2.77, 0], [0.05, 0, 2.27]]}, {"site": "Cr", "mean": 2.21, "tensor": [[2.01, 0, -0.17], [0, 2.61, 0], [-0.27, 0, 2.0]]}, {"site": "Sb", "mean": 3.01, "tensor": [[1.48, -0.03, 0.58], [-0.1, 3.72, 0.12], [0.61, 0.29, 3.84]]}, {"site": "F1", "mean": -1.12, "tensor": [[-1.03, -0.06, 0.22], [-0.07, -1.38, 0.08], [0.25, 0.12, -0.96]]}, {"site": "F2", "mean": -1.39, "tensor": [[-0.91, -0.08, -0.21], [-0.02, -1.69, -1.01], [-0.19, -1.1, -1.56]]}, {"site": "F3", "mean": -1.34, "tensor": [[-1.01, 0, -0.24], [-0.02, -1.48, -0.98], [-0.25, -0.96, -1.53]]}]}, "structure": {"cell": {"a": 6.054, "b": 9.086, "c": 10.884, "beta": 101.6}, "sites": [["Mn", "4e", 0, 0.3408, 0.25], ["Cr", "4e", 0, 0.6807, 0.25], ["Sb", "4a", 0, 0, 0], ["F", "8f", 0.0865, 0.4794, 0.6512], ["F", "8f", 0.1024, 0.1837, 0.1323], ["F", "8f", 0.1389, 0.1649, 0.654]], "relaxed_in": "r²SCAN+U (U = 1.7 eV on Mn and 1 eV on Cr)", "starting_structure": "a calculated one from the Alexandria database"}, "ground_state": {"method": "r²SCAN+U", "program": "dft", "energy_above_hull_meV_per_atom": 306, "magnetic_order": "antiferromagnetic"}, "notes_on_the_results": {"notes": ["Where the gap without exact exchange is narrow or closed, as it is here, HSE06's electronic permittivity can be far off.", "The remaining notes are on the crystal's structure and ground state.", "The crystal's relaxation began in space group P-31c with 18 atoms in the primitive cell, and didn't keep that symmetry.", "Started from a learned potential's guess instead, DFT relaxes the crystal into another form, with space group C2/c and 16.65 Å³ per atom, which is 9 meV per atom lower.", "Another structure of this formula, one from Alexandria in space group C2/c too but with its atoms arranged differently, lies 9 meV per atom below the crystal."]}, "run_times": {"this_property": ["HSE06 single point (36 atoms, 16 k-points, spin-polarised): 24 min on 16 vCPUs (Intel Xeon).", "HSE06 DFPT permittivity and Born charges with their ground state (36 atoms, 16 k-points, further k-points of its own for the field's response, spin-polarised): 42 min on 32 vCPUs (Intel Xeon).", "Together these used 29 vCPU-hours."]}}